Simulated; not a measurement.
{"formula": "Mg2MnNbO6", "space_group": "P1", "property": "altermagnetism and spin splitting", "method": {"name": "r²SCAN+U (U = 1.7 eV on Mn)", "program": "dft", "known_error": "Its classing of a given order agreed with a second analysis for all 137 antiferromagnets in our tests, so it is as sure as the calculated order and structure."}, "notes": ["These values belong to the calculated collinear order, which may well not be the real one, and another order would have others.", "The remaining notes are on the crystal's structure and ground state.", "In our tests on oxides, the gap in r²SCAN with a U missed measured ones by 0.5 eV on average, and was about as often too wide as too narrow.", "r²SCAN+U can choose the wrong magnetic order, or give one to a crystal that really has none."], "structure": {"cell": {"a": 5.053, "b": 5.159, "c": 5.419, "alpha": 62.55, "beta": 89.64, "gamma": 61.61}, "sites": [["Mg", "1a", 0, 0, 0], ["Mg", "1a", 0.5013, 0.0086, 0.4863], ["Mn", "1a", 0.7852, 0.4325, 0.3635], ["Nb", "1a", 0.2866, 0.4274, 0.8632], ["O", "1a", 0.0676, 0.5264, 0.1635], ["O", "1a", 0.2127, 0.8783, 0.6967], ["O", "1a", 0.3905, 0.9503, 0.156], ["O", "1a", 0.5785, 0.2543, 0.6592], ["O", "1a", 0.6883, 0.2482, 0.1701], ["O", "1a", 0.9133, 0.5272, 0.6502]], "relaxed_in": "r²SCAN+U (U = 1.7 eV on Mn)", "starting_structure": "a calculated one from the Alexandria database"}, "values": {"is_altermagnet": false, "largest_spin_moment_within_a_sphere_μB": 3.31}, "ground_state": {"method": "r²SCAN+U", "program": "dft", "energy_above_hull_meV_per_atom": 48, "magnetic_order": "antiferromagnetic"}, "notes_on_the_results": {"notes": ["In the calculated order, spins are parallel out to 5.05 Å, and opposed in all of the Mn–Mn pairs at 5.16 Å and in all at 5.23 Å. The real crystal's pattern can be another.", "It isn't an altermagnet, since a translation takes one spin's atoms to the other's, which makes the two spins' bands the same at every k-point. None of the orders that were searched is one."]}}